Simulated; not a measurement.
{"subject": "Diffusion of one Ta adatom at a B step (with a triangular microfacet) of Zr(0001)", "series": ["Adatoms at a B step (with a triangular microfacet) of Zr(0001), in which the adatom changes", "Ta adatoms at a B step (with a triangular microfacet) of metals' close-packed faces, in which the substrate's metal changes"], "substrate": "The cell has Zr₁₀₈ and one adatom, in 9.55 × 22.64 Å at 90°, and is 26.2 Å high. It was cut from the hcp crystal (a = 3.185 Å in PBEsol, and r²SCAN+rVV10's c/a of 1.589), with close-packed rows along x, and its lowest 54 atoms are held. The slab is the vicinal (1 0 -1 8) face, whose straight steps have no kinks and lie only four or five rows apart. The clean slab was relaxed in each semilocal method, also from one random shake, which found nothing lower by over 0.02 eV. No other reconstruction was tried, whatever the real face does.", "method": {"PBEsol": "Plane-wave PAW in the DFT code, with a cutoff of 420 eV (the middle of a smooth one), 3 × 2 k-points shifted off Γ, Gaussian smearing of 0.15 eV extrapolated to zero, and a dipole correction. Spin is collinear, with a free moment. Each site and saddle is converged to 0.03 eV/Å on DFT's own forces, and each saddle's DFT curvature along its path is negative or nearly zero, unless a doubt says otherwise. Forces had an SCF tolerance of 1e-6 eV an atom, which is looser than the default. Each energy had the default, and the program's search for lower electronic states. In a magnetic slab that search keeps the order of the slab's moments.", "r²SCAN+rVV10": "Converged in the same way at its own lattice constant (+1.5%), with a cutoff of 450 eV. PBEsol's points didn't give its barriers, so it had a search of its own, from those paths.", "RPBE": "Converged in the same way at its own lattice constant (+2.4%), with a cutoff of 420 eV. Its points began at PBEsol's, and it had no search of its own for other sites or paths.", "search": "The learned potential PET-MAD-S v1.6.0 and then PET-OMAD-S v1.0.0, corrected to this case's 69 PBEsol points, proposed the structures. From 22 unlike places it found 4 sites and traced 5 paths between sites, and 3 exchanges with one surface atom, of which DFT followed the lowest if it came within about 0.6 eV of the hops. Every energy here is DFT's, but which sites a saddle joins, and the stability of each point in other directions, rest on that corrected potential.", "left_out": "The energies have no zero-point or thermal part, and no spin–orbit coupling. The cell is neutral, and the surface has no defects but those named."}, "known_errors": ["Against 5 measured barriers along steps, r²SCAN+rVV10's median error is 35% (0.27 eV), and against 10 measured Ehrlich–Schwoebel barriers it is 0.15 eV (120% of their mean size), with 0.68 eV the worst. PBEsol's are 39% and 136%, and RPBE's 30% and 98%. Always guessing the median measured value would err by 18% and 0.05 eV (44%), so both miss our marks. It was noticed afterwards that one measured descent probably counts from a trap at the step's brink. Counted so, r²SCAN+rVV10's median error falls to 0.10 eV (85%), which still misses. Real steps have kinks, at which descent can be easier. On flat faces, mostly of metals, r²SCAN+rVV10's barriers have a median error of 26% against 87 measurements, which misses our mark of 20%.", "Against 26 measured adsorption energies of metal atoms, nearly all on metals, r²SCAN+rVV10's median error is 26% (0.53 eV; always guessing the measured median gives 15%), and it binds too strongly in 21. That misses our mark of 10%.", "A harder search from other starts, begun on another potential, was made for 7 random cases of this sort (1 slower one had not ended, and may do worse). It changed none of 27 barriers by over 0.03 eV, and 1 more had a value in only one of the searches. Rearranged structures are only met by chance, and it met one over 0.1 eV below the usual search's lowest in none of those cases.", "In 4 random cases at steps, one more layer with a finer k-mesh and more vacuum changed barriers by a mean of 0.02 eV (4% of their mean size) and at most 0.05 eV, and adsorption energies by a mean of 0.01 eV (1% or less of their mean size) and at most 0.01 eV. It changed one case's Ehrlich–Schwoebel barriers by more, from +0.09 to -0.06 eV by a hop, and from -0.07 to -0.16 by exchange. Wider terraces weren't tried. "], "meanings": "An adsorption energy is from the clean slab and the free atom, and is negative where the atom binds. The terrace's hop runs along the step, between the first and second rows behind the edge's own. A barrier for descending counts from the lowest site at the brink, or from the terrace's if the brink has none. An Ehrlich–Schwoebel barrier is the descent's saddle less that of the terrace's hop. In an exchange the adatom takes the place of an atom of the edge, and pushes it out to the step's foot. Exchange on the terrace and along the foot isn't covered, though on some (100) faces it is the terrace's easier move. Here the descents count from the brink in r²SCAN+rVV10, but from the terrace in PBEsol and RPBE, so those barriers aren't like for like.", "doubts": ["Some of these results are doubtful; see the notes after them."], "energies_eV": {"barrier for hopping on the terrace": {"r²SCAN+rVV10": 0.06, "RPBE": 0.074}, "barrier for hopping along the step's foot": {"PBEsol": 0.244, "r²SCAN+rVV10": 0.255, "RPBE": 0.205}, "barrier for descending by a hop": {"PBEsol": 0.913, "r²SCAN+rVV10": 1.287, "RPBE": 1.084}, "Ehrlich–Schwoebel barrier, by a hop": {"PBEsol": 0.797, "r²SCAN+rVV10": 1.13, "RPBE": 1.01}, "barrier for descending by exchange": {"PBEsol": 0.2, "r²SCAN+rVV10": 0.137, "RPBE": 0.193}, "Ehrlich–Schwoebel barrier, by exchange": {"PBEsol": 0.084, "r²SCAN+rVV10": -0.019, "RPBE": 0.119}, "energy at the step's foot, from the terrace": {"r²SCAN+rVV10": -1.321, "RPBE": -1.277}, "adsorption energy at the step's foot": {"PBEsol": -7.73, "r²SCAN+rVV10": -6.938, "RPBE": -6.364}, "adsorption energy in the rearranged structure": {"PBEsol": -8.215}}, "agreement_between_methods": ["The barrier for hopping along the step's foot spans 0.050 eV among these 3 methods, or 21% of their mean size.", "The adsorption energy at the step's foot spans 1.366 eV among these 3 methods, or 19% of their mean size.", "Of descent by a hop and descent by exchange, descent by exchange is lower in PBEsol, r²SCAN+rVV10 and RPBE."], "sites_and_saddles_in_PBEsol": {"terrace site": {"nearest_neighbours_A": "2 Zr at 2.63, 1 Zr at 2.92", "distance_beyond_the_edge's_row_A": -3.93, "height_over_the_edge's_row_A": 1.92, "most_displaced_atom_of_the_slab": "Zr, by 0.28 Å", "adatom's_Hirshfeld_moment_muB": 0.92, "cell's_moment_muB": 1.44, "change_in_the_work_function_eV": -0.1, "atoms_around_the_adatom_A": "Ta 0.00 0.00 0.00; Zr 1.05 1.70 -1.70; Zr -0.66 -1.17 -2.27; Zr -2.09 1.48 -1.40; Zr 2.36 -1.10 -1.93; Zr -0.65 4.18 -0.96"}, "saddle on the terrace": {"nearest_neighbours_A": "1 Zr at 2.56, 2 Zr at 2.81", "distance_beyond_the_edge's_row_A": -3.92, "height_over_the_edge's_row_A": 1.92, "most_displaced_atom_of_the_slab": "Zr, by 0.39 Å", "adatom's_Hirshfeld_moment_muB": 1.07, "cell's_moment_muB": 1.7, "change_in_the_work_function_eV": -0.12, "adatom's_rough_share_of_the_motion_along_the_path": 0.71, "atoms_around_the_adatom_A": "Ta 0.00 0.00 0.00; Zr 0.00 1.78 -1.83; Zr -1.51 -1.15 -2.07; Zr 1.51 -1.15 -2.07; Zr 3.08 1.48 -1.33; Zr -3.09 1.48 -1.33"}, "saddle of the descent by a hop": {"energy_over_the_terrace_site_eV": 0.913, "nearest_neighbours_A": "2 Zr at 2.43, 1 Zr at 2.90", "distance_beyond_the_edge's_row_A": 0.72, "height_over_the_edge's_row_A": 1.06, "most_displaced_atom_of_the_slab": "Zr, by 0.76 Å", "adatom's_Hirshfeld_moment_muB": 0.0, "change_in_the_work_function_eV": 0.05, "adatom's_rough_share_of_the_motion_along_the_path": 0.62, "atoms_around_the_adatom_A": "Ta 0.00 0.00 0.00; Zr 2.20 -0.03 -1.04; Zr -2.20 -0.04 -1.04; Zr 0.00 -2.47 -1.51; Zr 0.00 0.72 -2.87; Zr 1.65 -1.80 -3.86; Zr -1.64 -1.80 -3.86; Zr 1.62 3.42 -2.62; Zr -1.63 3.42 -2.62"}, "saddle of the descent by exchange": {"energy_over_the_terrace_site_eV": 0.2, "nearest_neighbours_A": "1 Zr at 2.50, 1 Zr at 2.80, 1 Zr at 2.85", "distance_beyond_the_edge's_row_A": -2.35, "height_over_the_edge's_row_A": 1.78, "most_displaced_atom_of_the_slab": "Zr, by 0.55 Å", "adatom's_Hirshfeld_moment_muB": 0.45, "cell's_moment_muB": 0.67, "change_in_the_work_function_eV": -0.11, "adatom's_rough_share_of_the_motion_along_the_path": 0.67, "atoms_around_the_adatom_A": "Ta 0.00 0.00 0.00; Zr 1.13 0.05 -2.23; Zr -2.24 0.08 -1.68; Zr -0.67 2.54 -1.11; Zr -0.55 -2.50 -2.08; Zr 2.47 2.57 -1.11"}, "site at the step's foot": {"nearest_neighbours_A": "2 Zr at 2.66, 1 Zr at 2.75, 1 Zr at 3.08, 1 Zr at 3.10, 1 Zr at 3.12", "distance_beyond_the_edge's_row_A": 2.27, "height_over_the_edge's_row_A": -0.42, "most_displaced_atom_of_the_slab": "Zr, by 0.34 Å", "adatom's_Hirshfeld_moment_muB": 0.0, "change_in_the_work_function_eV": 0.0, "atoms_around_the_adatom_A": "Ta 0.00 0.00 0.00; Zr -0.65 -2.58 0.03; Zr -0.78 1.82 -1.78; Zr 0.89 -1.01 -2.39; Zr 2.32 -2.03 -0.08; Zr 2.32 1.47 -1.44; Zr -2.19 -0.97 -2.00"}, "saddle along the step's foot": {"energy_over_the_terrace_site_eV": -1.279, "nearest_neighbours_A": "2 Zr at 2.78, 2 Zr at 2.79, 1 Zr at 2.80", "distance_beyond_the_edge's_row_A": 2.4, "height_over_the_edge's_row_A": -0.25, "most_displaced_atom_of_the_slab": "Zr, by 0.13 Å", "adatom's_Hirshfeld_moment_muB": 0.0, "change_in_the_work_function_eV": 0.03, "adatom's_rough_share_of_the_motion_along_the_path": 0.32, "atoms_around_the_adatom_A": "Ta 0.00 0.00 0.00; Zr 1.59 1.46 -1.76; Zr -1.59 1.46 -1.76; Zr 1.55 -2.31 -0.25; Zr -1.56 -2.31 -0.26; Zr 0.00 -1.17 -2.55"}, "rearranged structure": {"energy_over_the_terrace_site_eV": -2.008, "nearest_neighbours_A": "1 Zr at 2.66, 1 Zr at 2.76, 1 Zr at 2.94, 1 Zr at 2.95, 2 Zr at 2.96, 1 Zr at 3.01, 1 Zr at 3.02", "distance_beyond_the_edge's_row_A": -0.44, "height_over_the_edge's_row_A": -0.22, "most_displaced_atom_of_the_slab": "Zr, by 2.23 Å, with its neighbours 1 Ta at 2.66, 1 Zr at 2.81, 2 Zr at 3.04 Å", "adatom's_Hirshfeld_moment_muB": 0.0, "change_in_the_work_function_eV": -0.06, "atoms_around_the_adatom_A": "Ta 0.00 0.00 0.00; Zr 0.00 2.58 0.64; Zr -0.01 -1.25 -2.46; Zr 1.64 -2.44 -0.11; Zr -1.65 -2.44 -0.12; Zr 1.56 1.73 -1.82; Zr -1.57 1.73 -1.82; Zr 2.96 0.35 0.40; Zr -2.97 0.34 0.39; Zr 3.09 -1.01 -2.36; Zr -3.11 -1.01 -2.36"}}, "clean_surface": {"work_function_eV": {"PBEsol": 3.9, "r²SCAN+rVV10": 3.82, "RPBE": 3.65}, "largest_Hirshfeld_moment_of_an_atom_muB": {"PBEsol": 0.0, "r²SCAN+rVV10": 0.97, "RPBE": 0.48}}, "free_atom": {"moment_muB": {"PBEsol": 3.0, "r²SCAN+rVV10": 3.0, "RPBE": 3.0}}, "notes_on_the_results": {"doubts": ["The search met a structure in which the atom has gone beneath the surface, or displaced or reacted with its atoms, and which is 0.48 eV lower in PBEsol and 0.60 eV lower in r²SCAN+rVV10. So any barriers are those of a metastable adatom. In PBEsol that structure is the exchange's end.", "In r²SCAN+rVV10 a path between sites leads down into a rearranged structure, on the corrected potential. It wasn't counted as a hop, so the atom may well sink or react before it hops, and no rates are given.", "At the saddle along the step's foot the curvature along the estimated path is +0.31 eV/Å² in r²SCAN+rVV10, so it may be a shallow dip beside a slightly higher saddle.", "For the saddle along the step's foot, the program warned in r²SCAN+rVV10 that it couldn't confirm the electronic state as the lowest.", "For the terrace site, saddle on the terrace, site at the step's foot, saddle along the step's foot and clean slab, the program warned in RPBE that it couldn't confirm the electronic state as the lowest.", "The clean slab is magnetic in r²SCAN+rVV10 (up to 0.97 μB on an atom) and RPBE (up to 0.48 μB on an atom), but not in PBEsol. That magnetism may be an error of the functional, which its values then carry."]}, "run_times": ["r²SCAN+rVV10 relaxation of a bulk metal in the DFT code (2 atoms): 15 s on 8 vCPUs (AMD EPYC).", "r²SCAN+rVV10 relaxation of a clean slab (108 atoms): 308 s on one H100.", "PBEsol relaxation of a bulk metal in the DFT code (2 atoms): 10 s on 8 vCPUs (AMD EPYC).", "PBEsol relaxation of a clean slab, 2 runs (108 atoms): 24 to 37 s each on one H100.", "search for sites and paths on the learned potential PET-MAD-S v1.6.0 (109 atoms): 664 s on 8 vCPUs (AMD EPYC).", "PBEsol single points that steer the search in the DFT code, 16 runs (109 atoms): 14 to 36 s each on one H100.", "search for sites and paths on the learned potential PET-OMAD-S v1.0.0, corrected to the DFT points so far, 9 runs (109 atoms): 319 to 1,174 s each on 8 vCPUs (AMD EPYC, Intel Xeon).", "PBEsol points that settle a minimum, and its search for lower states, in the DFT code, 3 runs (109 atoms): 47 to 56 s each on one H100.", "PBEsol points that settle a saddle, and its search for lower states, in the DFT code, 6 runs (109 atoms): 68 to 143 s each on one H100.", "PBEsol single point of a clean slab, with the search for lower states, in the DFT code (108 atoms): 32 s on one H100.", "PBEsol states of a free atom in the DFT code (1 atoms): 16 s on 8 vCPUs (AMD EPYC).", "PBEsol single points for the adatom's vibrations in the DFT code, 3 runs (109 atoms): 35 to 60 s each on one H100.", "r²SCAN+rVV10 single point of a clean slab, with the search for lower states, in the DFT code (108 atoms): 64 s on one H100.", "r²SCAN+rVV10 states of a free atom in the DFT code (1 atoms): 49 s on 8 vCPUs (AMD EPYC).", "r²SCAN+rVV10 points that settle a minimum, and its search for lower states, in the DFT code, 4 runs (109 atoms): 128 to 169 s each on one H100.", "r²SCAN+rVV10 points that settle a saddle, and its search for lower states, in the DFT code, 10 runs (109 atoms): 134 to 417 s each on one H100.", "r²SCAN+rVV10 single points that steer the search in the DFT code, 6 runs (109 atoms): 41 to 122 s each on one H100.", "RPBE relaxation of a bulk metal in the DFT code (2 atoms): 9 s on 8 vCPUs (AMD EPYC).", "RPBE relaxation of a clean slab, 2 runs (108 atoms): 90 to 130 s each on one H100.", "RPBE single point of a clean slab, with the search for lower states, in the DFT code (108 atoms): 110 s on one H100.", "RPBE states of a free atom in the DFT code (1 atoms): 17 s on 8 vCPUs (AMD EPYC).", "RPBE points that settle a minimum, and its search for lower states, in the DFT code, 2 runs (109 atoms): 132 to 166 s each on one H100.", "RPBE points that settle a saddle, and its search for lower states, in the DFT code, 6 runs (109 atoms): 121 to 239 s each on one H100."]}